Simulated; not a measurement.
{"series": "Ions by the loss of CO from Ru(allyl)Br(CO)ₙ, in the gas", "what_changes": "the number of CO ligands, n", "about": "These values are gathered from the members' own records, and the series may have further members that aren't given here. A pair of members is compared in the methods that have both. The methods disagree on it if two put it in opposite orders, each by more than any stated margin, and it's otherwise too close to tell if one is within that margin. Signs are counted likewise. A percentage is null where the mean size is within the margin. Agreement between methods doesn't show that they're right.", "quantities": [{"quantity": "the threshold at 0 K of dissociative ionisation, in eV", "methods_and_checks": ["A threshold is the least energy that an electron has to bring for the parts at rest, with no barrier or resonance calculated, and a negative one means that the step gives out energy. Single points in PySCF, in a triple-zeta basis with diffuse functions (quadruple zeta for CCSD(T)), on ωB97X-D3(BJ) structures, with a shared spin–orbit shift and, unless the value is vertical, zero-point energy. A member may never have been made. Each ion has the lowest form that any start reached. Other isomers weren't searched for, and may lie lower. The check that follows covers only the members that are marked as within it. On 16 measured thresholds of dissociative ionisation (of halomethanes, three hydrides and three carbonyls), ωB97M-V is off by a mean of 0.25 eV (2.1%), which passes the limit of 3% that was set beforehand, as do its trends."], "members": [{"member": "e⁻ + Ru(allyl)Br(CO) → Ru(allyl)Br⁺ + CO + 2 e⁻", "note": "The methods disagree on the spin of Ru(allyl)Br⁺: the doublet is lower in B2GP-PLYP-D3(BJ), by up to 0.09 eV. The relaxed Ru(allyl)Br⁺ is taken as the quartet in every method.", "ωB97M-V": 9.68, "PBE0-D3(BJ)": 9.89, "r²SCAN-D4": 10.06, "B2GP-PLYP-D3(BJ)": 10.31, "CCSD(T)": 10.02}, {"member": "e⁻ + Ru(allyl)Br(CO)2 → Ru(allyl)Br(CO)⁺ + CO + 2 e⁻", "ωB97M-V": 9.26, "PBE0-D3(BJ)": 9.43, "r²SCAN-D4": 9.54, "B2GP-PLYP-D3(BJ)": 9.55}, {"member": "e⁻ + Ru(allyl)Br(CO)3 → Ru(allyl)Br(CO)2⁺ + CO + 2 e⁻", "ωB97M-V": 9.5, "PBE0-D3(BJ)": 9.63, "r²SCAN-D4": 9.64, "B2GP-PLYP-D3(BJ)": 9.81}], "agreement": {"margin": 0.05, "all methods": {"on_each_member's_sign": {"agree": 3, "disagree": 0}, "on_each_pair's_order": {"agree": 3, "disagree": 0}}, "PBE0-D3(BJ) against ωB97M-V": {"on_each_member's_sign": {"agree": 3, "disagree": 0}, "on_each_pair's_order": {"agree": 3, "disagree": 0}, "mean_difference": 0.17, "mean_absolute_difference_as_percent_of_the_mean_size": 1.8, "mean_absolute_difference_in_changes_between_members_as_percent_of_their_mean_size": 19.0}, "r²SCAN-D4 against ωB97M-V": {"on_each_member's_sign": {"agree": 3, "disagree": 0}, "on_each_pair's_order": {"agree": 3, "disagree": 0}, "mean_difference": 0.267, "mean_absolute_difference_as_percent_of_the_mean_size": 2.8, "mean_absolute_difference_in_changes_between_members_as_percent_of_their_mean_size": 57.1}, "B2GP-PLYP-D3(BJ) against ωB97M-V": {"on_each_member's_sign": {"agree": 3, "disagree": 0}, "on_each_pair's_order": {"agree": 3, "disagree": 0}, "mean_difference": 0.41, "mean_absolute_difference_as_percent_of_the_mean_size": 4.3, "mean_absolute_difference_in_changes_between_members_as_percent_of_their_mean_size": 81.0}}}, {"quantity": "the threshold at 0 K of dissociative attachment, with the electron on what remains, in eV", "methods_and_checks": ["A threshold is the least energy that an electron has to bring for the parts at rest, with no barrier or resonance calculated, and a negative one means that the step gives out energy. Single points in PySCF, in a triple-zeta basis with diffuse functions (quadruple zeta for CCSD(T)), on ωB97X-D3(BJ) structures, with a shared spin–orbit shift and, unless the value is vertical, zero-point energy. A member may never have been made. Each ion has the lowest form that any start reached. Other isomers weren't searched for, and may lie lower. Thresholds of attachment aren't checked against measurements."], "members": [{"member": "e⁻ + Ru(allyl)Br(CO) → Ru(allyl)Br⁻ + CO", "ωB97M-V": -0.03, "PBE0-D3(BJ)": 0.43, "r²SCAN-D4": 0.7, "B2GP-PLYP-D3(BJ)": 0.49, "CCSD(T)": 0.22}, {"member": "e⁻ + Ru(allyl)Br(CO)2 → Ru(allyl)Br(CO)⁻ + CO", "ωB97M-V": -0.69, "PBE0-D3(BJ)": -0.44, "r²SCAN-D4": -0.28, "B2GP-PLYP-D3(BJ)": -0.47}, {"member": "e⁻ + Ru(allyl)Br(CO)3 → Ru(allyl)Br(CO)2⁻ + CO", "ωB97M-V": -0.57, "PBE0-D3(BJ)": -0.44, "r²SCAN-D4": -0.5, "B2GP-PLYP-D3(BJ)": -0.45}], "agreement": {"margin": 0.05, "all methods": {"on_each_member's_sign": {"agree": 2, "disagree": 0, "too_close_to_tell": 1}, "on_each_pair's_order": {"agree": 2, "disagree": 1}}, "PBE0-D3(BJ) against ωB97M-V": {"on_each_member's_sign": {"agree": 2, "disagree": 0, "too_close_to_tell": 1}, "on_each_pair's_order": {"agree": 2, "disagree": 0, "too_close_to_tell": 1}, "mean_difference": 0.28, "mean_absolute_difference_as_percent_of_the_mean_size": 65.1, "mean_absolute_difference_in_changes_between_members_as_percent_of_their_mean_size": 50.0}, "r²SCAN-D4 against ωB97M-V": {"on_each_member's_sign": {"agree": 2, "disagree": 0, "too_close_to_tell": 1}, "on_each_pair's_order": {"agree": 2, "disagree": 1}, "mean_difference": 0.403, "mean_absolute_difference_as_percent_of_the_mean_size": 93.8, "mean_absolute_difference_in_changes_between_members_as_percent_of_their_mean_size": 100.0}, "B2GP-PLYP-D3(BJ) against ωB97M-V": {"on_each_member's_sign": {"agree": 2, "disagree": 0, "too_close_to_tell": 1}, "on_each_pair's_order": {"agree": 2, "disagree": 0, "too_close_to_tell": 1}, "mean_difference": 0.287, "mean_absolute_difference_as_percent_of_the_mean_size": 66.7, "mean_absolute_difference_in_changes_between_members_as_percent_of_their_mean_size": 60.6}}}]}